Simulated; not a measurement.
{"formula": "LiV3OF11", "space_group": "P2_1", "property": "Bader charges", "method": {"name": "r²SCAN+U+rVV10 (U = 1 eV on V), with Bader's analysis of the density", "program": "our DFT code", "known_error": "In our tests on over 100 crystals, our DFT code's and VASP's mean charges of an element differed by 0.01 e in the median, and by about 0.3 e at most, in perchlorates, where our DFT code's match a calculation with all the electrons."}, "notes": ["Sites are numbered by element in the order of the structure's list, and are given only where an element's atoms differ by 0.05 e or more.", "A Bader charge is not an oxidation state: in a salt it's usually smaller, and in an alloy it also counts how the atoms share the space.", "Our own script averages the atoms' charges, and gives any maximum of the density on a bond between two like atoms of a non-metal or metalloid to those atoms.", "The remaining notes are on the crystal's structure and ground state.", "In our tests on five chlorides and bromides, the gap in r²SCAN with a U was up to 1.5 eV too narrow. We have tested no fluoride, whose gap may be several eV too narrow.", "r²SCAN+U+rVV10 can choose the wrong magnetic order, or give one to a crystal that really has none.", "A U can give moments to a compound with one d electron that really has none, as it does the metal SrVO₃, and VO₂, whose ions really pair."], "caution": "The crystal's structure or ground state is in some doubt; see the notes after the results.", "values": {"mean_charges_e": {"Li": 0.92, "V": 2.4, "O": -0.94, "F": -0.65}, "charges_of_unlike_sites_e": {"V1": 2.34, "V2": 2.44, "V3": 2.41, "F1": -0.78, "F2": -0.68, "F3": -0.58, "F4": -0.54, "F5": -0.7, "F6": -0.76, "F7": -0.55, "F8": -0.52, "F9": -0.68, "F10": -0.68, "F11": -0.71}, "mean_basin_volumes_Å3": {"Li": 3.1, "V": 6.7, "O": 14.0, "F": 13.7}}, "structure": {"cell": {"a": 5.307, "b": 4.958, "c": 14.49, "beta": 98.65}, "sites": [["Li", "2a", 0.214, 0, 0.5114], ["V", "2a", 0.0516, 0.2304, 0.6878], ["V", "2a", 0.2497, 0.6999, 0.9998], ["V", "2a", 0.4231, 0.2032, 0.3161], ["O", "2a", 0.1264, 0.0043, 0.2965], ["F", "2a", 0.0485, 0.3035, 0.5562], ["F", "2a", 0.0671, 0.3888, 1.0346], ["F", "2a", 0.1114, 0.0537, 0.7931], ["F", "2a", 0.2284, 0.571, 0.888], ["F", "2a", 0.2437, 0.5094, 0.3549], ["F", "2a", 0.2593, 0.907, 0.6409], ["F", "2a", 0.2697, 0.8258, 0.1121], ["F", "2a", 0.4133, 0.344, 0.2081], ["F", "2a", 0.3851, 0.4009, 0.7131], ["F", "2a", 0.4336, 0.01, -0.0339], ["F", "2a", 0.4665, 0.1087, 0.4406]], "relaxed_in": "r²SCAN+U+rVV10 (U = 1 eV on V)", "starting_structure": "a calculated one from the Materials Project"}, "ground_state": {"method": "r²SCAN+U+rVV10", "program": "our DFT code", "energy_above_hull_meV_per_atom": 32, "magnetic_order": "antiferromagnetic", "kind_of_order_is_decided_in_this_method": false}, "notes_on_the_results": {"notes": ["The remaining notes are on the crystal's structure and ground state.", "The crystal's relaxation moved far from the starting structure.", "The magnetic order is undecided, since the lowest states are too close to rank with confidence."]}, "run_times": {"this_property": ["Our DFT code, r²SCAN+U+rVV10 single point with Bader charges (32 atoms, 112 k-points, spin-polarised): 4.0 min on 16 vCPUs (Intel Xeon)."]}}